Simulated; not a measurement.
{"formula": "KTl2I3", "space_group": "Immm", "property": "refractive index and optical absorption", "method": {"name": "r²SCAN+rVV10 by independent particles, moved to HSE06's gap, without excitons, local fields, phonons or spin–orbit coupling", "program": "dft", "known_error": "In our tests on 54 crystals with direct gaps over 1.2 eV, it missed the refractive index measured below the gap by 3% on average, while Abbe numbers were about a quarter too high, and absorption near the edge was often only half the measured."}, "notes": ["If p, d or f levels of Tl and I form a band edge, spin–orbit coupling mixes them, which can brighten a weak or forbidden transition, though not one that parity forbids, and can shrink the spread between polarisations.", "The onsets share the error of HSE06's gap. In our tests on ten halides of Tl or Pb, HSE06 without spin–orbit coupling missed the measured gap by 0.3 eV on average, either way.", "In our tests on five halides of Tl or Pb, HSE06's gap with the coupling was 0.4 to 1.0 eV narrower than the measured one.", "Coordinates of k are in the reciprocal axes of the conventional cell.", "The remaining notes are on the crystal's structure and ground state.", "Without spin–orbit coupling, the gap in r²SCAN+rVV10 of a halide of Tl or Pb is typically about 10% too narrow.", "With spin–orbit coupling a gap in r²SCAN+rVV10 is usually too narrow, so it needn't be nearer the real one than the gap without."], "caution": "Some of these results are doubtful; see the notes after them.", "values": {"refractive_index_at_long_wavelengths": 2.16, "electronic_permittivity": 4.65, "refractive_index_at_589_nm": 2.28, "refractive_index_at_589_nm_by_polarisation": {"along a": 2.26, "along b": 2.33, "along c": 2.26}, "birefringence_at_long_wavelengths": 0.043, "birefringence_at_589_nm": 0.069, "abbe_number": 12, "onset_of_direct_absorption_at_1_per_μm_eV": 3.39, "onset_above_band_gap_eV": 0.1, "onset_of_direct_absorption_at_10_per_μm_eV": 3.8, "direct_absorption_at_589_nm_per_μm": 0, "efficiency_of_an_ideal_solar_cell_0.5_μm_thick_by_direct_absorption_percent": 1.7}, "structure": {"cell": {"a": 4.922, "b": 6.966, "c": 14.838}, "sites": [["K", "2a", 0, 0, 0], ["Tl", "4i", 0, 0, 0.3333], ["I", "2d", 0.5, 0, 0.5], ["I", "4j", 0.5, 0, 0.1659]], "relaxed_in": "r²SCAN+rVV10", "starting_structure": "a calculated one from the Alexandria database"}, "ground_state": {"method": "r²SCAN+rVV10", "program": "dft", "energy_above_hull_meV_per_atom": 15, "magnetic_order": "none"}, "notes_on_the_results": {"notes": ["Every transition is moved up by 0.35 eV, which makes the least direct gap 3.38 eV, as in HSE06. The band gap in HSE06 is 3.29 eV, and without phonons nothing is absorbed between the two.", "The transition across r²SCAN+rVV10's least direct gap, at a point near k = (0, 0.55, 0.16), is weak: its Kane energy 2|p|²/m is 0.84 eV, as a mean over polarisations (0.00 along a, 1.1 along b and 1.4 along c). The first transition at that point whose mean Kane energy is 1 eV or more lies 0.31 eV higher.", "Some polarisation reaches 1 per μm at 3.38 eV, and at 3.56 eV all of them do, a spread of 0.18 eV. By axis, it is first reached at 3.56 eV along a, 3.38 eV along b and 3.38 eV along c.", "Up to 10 eV, the mean ε₂, smoothed by 0.1 eV, has peaks of 11 at 4.9 eV and 4.7 at 6.9 eV.", "Spin–orbit coupling, which is left out, narrows the least direct gap by 0.51 eV, and may move the onsets by as much. A solar cell's efficiency could be far from this one."]}, "run_times": {"this_property": ["HSE06 single point with band energies (6 atoms, 48 k-points, bands at 4 k-points): 13 s on 16 vCPUs (AMD EPYC).", "r²SCAN+rVV10 single point with independent-particle optics (6 atoms, 64 k-points, 32-point k-mesh for the optics, 86 bands, k·p interpolation between the k-points): 31 s on 4 vCPUs (AMD EPYC).", "r²SCAN+rVV10 single point with independent-particle optics (6 atoms, 64 k-points, 1 k-point for the optics, 17 empty bands): 14 s on 4 vCPUs (AMD EPYC).", "Together these used 6.5 vCPU-minutes."]}}